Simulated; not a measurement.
{"formula": "YbCmO4", "space_group": "R-3m", "property": "relaxed structure and formation energy", "method": {"name": "r²SCAN", "program": "dft", "known_error": "On compounds of Pa to Cm in our tests, with or without rVV10, it missed over 50 measured formation enthalpies by 0.07 to 0.08 eV per atom and 147 volumes by 2.2% on average."}, "notes": ["DFT took every step of the relaxation. No distortion of lower symmetry was looked for, except any that an order of spins or orbitals brings, so the crystal may be unstable against one.", "The values with spin–orbit coupling rest on a further run, with no atom moved and the spins started along c. All the others leave it out. With Pa to Cm we haven't tested the coupling's effect on the formation energy against measurement, and it can differ much between functionals and between programs.", "The hull is built from a list of measured and predicted phases of these elements, in the same method. Most of those were relaxed by a learned potential and then loosely by DFT, which in a few left the potential's cell as it was.", "In our tests the cohesive energies of Th to Cm missed by up to 1 eV per atom.", "The density takes Cm's mass number as 247.", "The states at the Fermi level are averaged over about 0.1 eV.", "A label such as O1 counts that element's sites, in the structure's order.", "The formation energy is relative to fcc Yb, antiferromagnetic distorted double hcp Cm and O₂ molecules.", "Our list of phases has no other structure of this formula, so none was compared.", "Nearly all the compounds of Cm from which the hull is built are copies of like elements' compounds, so a missing competing phase is likelier than usual.", "r²SCAN binds trivalent Yb too weakly, by about 0.6 eV for each Yb atom beyond its usual error, and divalent YbCl₂ by 0.4, in our tests against measurement. It also puts Yb's filled 4f levels too high, which narrows the gap of a compound of divalent Yb or closes it.", "Curium has no stable isotope, so this crystal is radioactive.", "r²SCAN can give a metal moments that are too large, or that the real one lacks, and can choose the wrong order."], "caution": "Some of these results are doubtful; see the notes after them.", "structure": {"cell": {"a": 3.805, "c": 17.958}, "sites": [["Yb", "3a", 0, 0, 0], ["Cm", "3b", 0, 0, 0.5], ["O", "6c", 0, 0, 0.1269], ["O", "6c", 0, 0, 0.3767]], "relaxed_in": "r²SCAN", "before_relaxation": {"source": "a guess, made by putting other elements into another crystal's structure, with its cell estimated from like compounds, by learned potentials and a fit to DFT's volumes", "space_group": "R-3m", "cell": {"a": 3.822, "c": 17.783}, "sites": [["Yb", "3a", 0, 0, 0], ["Cm", "3b", 0, 0, 0.5], ["O", "6c", 0, 0, 0.1304], ["O", "6c", 0, 0, 0.38]]}}, "values": {"formation_energy_eV_per_atom": -2.897, "energy_above_hull_meV_per_atom": 64, "cohesive_energy_eV_per_atom": 5.76, "band_gap_eV": 0.0, "states_at_fermi_level_per_eV_per_atom": 0.69, "unenhanced_sommerfeld_coefficient_mJ_per_K2_per_mol_of_atoms": 1.63, "density_g_per_cm3": 10.71, "volume_Å3_per_atom": 12.51, "magnetic_order": "ferrimagnetic", "kind_of_order_is_decided_in_this_method": true, "net_moment_μB_per_formula_unit": 4.0, "formation_energy_with_spin_orbit_eV_per_atom": -2.964, "band_gap_with_spin_orbit_eV": 0.0, "states_at_fermi_level_with_spin_orbit_per_eV_per_atom": 0.66, "dimensions_of_bonding": 3, "is_polar": false, "nearest_neighbours_Å": {"Cm–O": 2.21, "Yb–O": 2.28}, "neighbours": {"Yb": "8 O (2 at 2.28 and 6 at 2.33 Å) [YbO₈ cube]", "Cm": "8 O (2 at 2.21 and 6 at 2.31 Å) [CmO₈ cube]", "O1": "1 Yb at 2.28 Å and 3 Cm at 2.31 Å", "O2": "1 Cm at 2.21 Å and 3 Yb at 2.33 Å"}, "shortest_distances_of_other_pairs_Å": {"Yb–Cm": 3.71, "Yb–Yb": 3.8, "Cm–Cm": 3.8}, "lowest_mixture_of_other_formulas": [{"formula": "CmO2", "space_group": "Fm-3m", "share_of_atoms": 0.5, "formation_energy_eV_per_atom": -3.026}, {"formula": "Yb2O3", "space_group": "Ia-3", "share_of_atoms": 0.417, "formation_energy_eV_per_atom": -3.469, "structure_is_from": "the Materials Project"}, {"formula": "O2", "space_group": "C2/m", "share_of_atoms": 0.083, "formation_energy_eV_per_atom": -0.028, "structure_is_from": "the Materials Project"}], "energy_above_that_mixture_meV_per_atom": 64}, "notes_on_the_results": {"notes": ["Two compounds that might be among its lowest competing phases, YbCmO₃ (structure by analogy, space group C2, with 40 atoms in its primitive cell) and Yb₆Cm₃O₁₇ (structure by analogy, space group C2, with 26 atoms in its primitive cell), went uncalculated, so the energy above the hull may be too low.", "Through its 8 O, Yb shares edges with 6 Yb and 6 Cm. Through its 8 O, Cm shares edges with 6 Yb and 6 Cm.", "The relaxed crystal is itself among the listed phases, one built by analogy with a form of SrPuO₄.", "With an open 4f shell on Yb, the crystal may really have a gap: in our tests r²SCAN left none in NaYbS₂, to which HSE06 gave 2.2 eV."]}, "run_times": {"relaxation_and_ground_state": ["r²SCAN single point, 9 runs (spin-polarised): from 21 s (6 atoms, 108 k-points) to 3.2 min (12 atoms, 196 k-points, light settings) on 4 vCPUs (Intel Xeon), summing to 11 min.", "r²SCAN single point, 6 runs (spin-polarised, light settings): from 84 s (24 atoms, 128 k-points) to 6.9 min (12 atoms, 196 k-points) on 16 vCPUs (Intel Xeon), summing to 19 min.", "r²SCAN relaxation (6 atoms, 500 k-points, spin-polarised, 7 steps): 38 s on 16 vCPUs (Intel Xeon).", "r²SCAN single point with band energies (6 atoms, 1,323 k-points, bands at 300 k-points, spin-polarised): 41 s on 16 vCPUs (Intel Xeon).", "r²SCAN single point with band energies (6 atoms, 1,323 k-points, bands at 55 k-points, spin-polarised): 73 s on 4 vCPUs (Intel Xeon).", "r²SCAN single point with density of states (6 atoms, 256 k-points, 2,048-point k-mesh for the density of states, spin-polarised): 46 s on 4 vCPUs (Intel Xeon).", "r²SCAN+SOC single point with density of states (6 atoms, 256 k-points, 2,048-point k-mesh for the density of states): 56 s on 16 vCPUs (Intel Xeon).", "Together these used 6.5 vCPU-hours."]}}